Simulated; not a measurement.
{"formula": "CuSi2P3", "space_group": "Cc", "property": "point defect", "of": {"defect": "C on P's site", "site": ["P", "4a", 0.1245, 0.2526, 0.8769]}, "method": {"name": "r²SCAN supercell at one k-point, searched from several starting structures in PBEsol, corrected for its size, and set against HSE06's band edges", "program": "VASP 6.6.1, with our DFT code for the band edges and the permittivity, and pydefect 0.10.1 for the correction", "known_error": "Twenty-four acceptors' levels were 0.26 eV from measured ones on average, and mostly too deep; formation energies were 0.5 eV off for Schottky and Frenkel pairs, nearly all in halides, and a like calculation of neutral oxygen vacancies was 0.8 eV off."}, "notes": ["Only the nearest neighbours are listed, so longer bonds may be left out."], "caution": "Some of these results are doubtful; see the notes after them.", "structure": {"cell": {"a": 6.383, "b": 11.104, "c": 6.389, "beta": 109.06}, "sites": [["Cu", "4a", 0, 0.0859, 0], ["Si", "4a", 0.0054, 0.249, 0.497], ["Si", "4a", 0.4834, 0.0824, 0.4958], ["P", "4a", 0.1176, 0.0832, 0.3729], ["P", "4a", 0.1245, 0.2526, 0.8769], ["P", "4a", 0.1267, 0.4183, 0.374]], "relaxed_in": "r²SCAN", "starting_structure": "a calculated one from the Alexandria database"}, "values": {"host_band_gap_eV": 0.98, "stable_charges": [0, -1], "transition_levels": [{"charges": "0/-1", "above_valence_band_eV": 0.05, "below_conduction_band_eV": 0.93, "kind": "shallow acceptor"}], "formation_energy_with_fermi_level_at_valence_band_top_eV": {"0": 1.85, "-1": 1.89}, "formation_energy_with_fermi_level_in_mid_gap_eV": 1.4, "growth_for_these_energies": {"favours_the_defect": "most", "chemical_potentials_from_elements_at_0_K_eV": {"C": -0.14, "P": -0.22}, "in_equilibrium_with": ["solid SiC from the Materials Project", "solid Cu₂P from Alexandria", "solid CuP₂ from the Materials Project"]}}, "ground_state": {"method": "r²SCAN", "program": "our DFT code", "energy_above_hull_meV_per_atom": 0, "magnetic_order": "none"}, "notes_on_the_results": {"notes": ["Charges from +1 to −1 were calculated, in a supercell of 48 atoms whose images lie 9.8 Å apart. There, at one mean-value k-point, away from Γ, VASP relaxed ten defect structures with PBEsol, and then, with r²SCAN, the best at each charge that the defect held. A relaxation stops, often at its first step in the second functional, once it is predicted to gain under 4 meV more in the first or 8 meV in the second, and that gain is counted. One that runs out of steps may have up to 50 meV left. The size correction (after Kumagai and Oba) uses a static permittivity of 12.4 to 13.1 by axis, from our DFT code's perturbation theory with r²SCAN. That functional gives this crystal a direct gap of only 0.52 eV, so the permittivity is a rough one, from a coarse k-mesh that avoids the points of high symmetry. Of three sites it is on the one that is lowest at a charge of −1, by 0.03 and 0.42 eV in PBEsol. Its other charges were started only there, and on another site its levels may differ.", "Aligned by the mean electrostatic potential, HSE06's valence-band top lies 0.39 eV below r²SCAN's, and its conduction-band bottom 0.06 eV above r²SCAN's, whose gap is 0.53 eV with the supercell's settings. Unless it is said below, a deep level stays put while those edges move, so its depth changes by that edge's shift.", "The level (0/−1) is shallow: no deeper state of its hole was found by a search that began in PBEsol, and a hydrogen-like model with a calculated band mass of 0.55 free-electron masses binds it by roughly 0.046 eV.", "At a charge of −1, it has 3 Si at 1.91 Å and 1 Cu at 2.10 Å, where P had 1 Cu at 2.26 Å and 3 Si at 2.29 Å.", "The remaining notes are on the crystal's structure and ground state.", "At its size, the gap in r²SCAN is typically 20 to 40% too narrow, by our tests, and can be under half the real one."]}, "run_times": {"this_property": ["Our DFT code, r²SCAN single point (12 atoms, 36 k-points): 8 s on 4 vCPUs (AMD EPYC).", "Our DFT code, HSE06 single point with band energies (12 atoms, 80 k-points, bands at 4 k-points): 1.9 min on 16 vCPUs (AMD EPYC).", "Our DFT code, r²SCAN single point with band energies (12 atoms, 100 k-points, bands at 4 k-points): 13 s on 4 vCPUs (AMD EPYC).", "Our DFT code, r²SCAN DFPT permittivity and Born charges with their ground state (12 atoms, 36 k-points): 66 s on 16 vCPUs (AMD EPYC).", "Our DFT code, r²SCAN DFPT Γ-point phonons with their ground state (12 atoms, 36 k-points): 7.7 min on 16 vCPUs (AMD EPYC).", "pydefect, finite-size charge corrections, 9 runs: 2 to 3 s each on 4 vCPUs (AMD EPYC), summing to 19 s.", "Its runs, timed or not, include those on the perfect crystal, and any on an element, but not those behind its hull of competing phases."]}}